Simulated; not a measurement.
{"formula": "Na3Rh3PuS8", "space_group": "R-3m", "property": "band gap", "method": {"name": "HSE06, without phonons or spin–orbit coupling", "program": "dft", "known_error": "We have no test on such magnets, and in our tests on four magnetic dioxides of actinides HSE06 missed the measured gap by 0.3 eV on average."}, "notes": ["Whether the gap is direct is judged in the zone of the magnetic cell, which is twice as large as the crystal's primitive cell and folds its bands.", "Spin–orbit coupling, which is left out, splits a partly filled f shell, and may change this gap markedly.", "The remaining notes are on the crystal's structure and ground state.", "A partly filled 5f shell has several states in r²SCAN, and a calculation can end in one that is up to 0.1 eV per atom above the lowest, with another gap and another ranking of the magnetic orders.", "r²SCAN puts the filled 5f levels of plutonium too high and the empty ones too low, so the real gap may be much wider than r²SCAN's.", "r²SCAN can choose the wrong magnetic order, or give one to a crystal that really has none."], "caution": "The crystal's structure or ground state is in some doubt; see the notes after the results.", "values": {"band_gap_eV": 1.69, "gap_type": "indirect", "least_direct_gap_eV": 1.72, "band_gap_with_spin_orbit_eV": null}, "structure": {"cell": {"a": 7.136, "c": 19.771}, "sites": [["Na", "9d", 0.5, 0, 0.5], ["Rh", "9e", 0.5, 0, 0], ["Pu", "3a", 0, 0, 0], ["S", "6c", 0, 0, 0.2719], ["S", "18h", 0.1511, 0.8489, 0.5952]], "relaxed_in": "r²SCAN", "starting_structure": "a calculated one from the Alexandria database"}, "ground_state": {"method": "r²SCAN", "program": "dft", "energy_above_hull_meV_per_atom": 56, "band_gap_eV": 0.63, "band_gap_with_spin_orbit_eV": 0.59, "magnetic_order": "antiferromagnetic"}, "notes_on_the_results": {"notes": ["HSE06 with spin–orbit coupling isn't set up here for magnets. The change that the coupling makes in r²SCAN would leave a gap of 1.65 eV, but what it does to this partly filled shell there needn't hold in HSE06.", "The remaining notes are on the crystal's structure and ground state.", "The ground state's moments on plutonium are the spins alone, without the orbital moments that spin–orbit coupling brings. The real moments on plutonium, and their order, may be quite different, or they may vanish.", "The ground state's band edges weren't searched for again with spin–orbit coupling, so its gap with that may be too wide."]}, "run_times": {"this_property": ["HSE06 single point with band energies, 2 runs (30 atoms, 18 k-points, bands at 7 k-points, spin-polarised): 17 to 22 min each on 32 vCPUs (Intel Xeon).", "PBEsol+U single point, 2 runs (30 atoms, 4 k-points, spin-polarised): 46 to 75 s each on 4 vCPUs (Intel Xeon).", "PBEsol+U single point (30 atoms, 4 k-points, spin-polarised): 56 s on 16 vCPUs (Intel Xeon).", "PBEsol+U search for the lowest filling of the orbitals (30 atoms, 4 k-points, spin-polarised, light settings): 3.1 min on 4 vCPUs (Intel Xeon).", "Together these used 21 vCPU-hours."]}}